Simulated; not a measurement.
{"formula": "Rh4SiB", "space_group": "C2/c", "property": "relaxed structure and formation energy", "method": {"name": "r²SCAN", "program": "dft", "known_error": "On alloys and other crystals with few anions or none in our tests, it missed measured formation enthalpies by 0.05 eV per atom and volumes by 1.5% on average. Its competing phases and elements may have used any of our builds. Put on one zero, their energies agreed within 0.13 meV per atom in nine of ten, but about one magnetic run in fifty ended in another state."}, "notes": ["A learned potential took the relaxation's first steps, and DFT finished it. No distortion of lower symmetry was looked for, except any that an order of spins or orbitals brings, so the crystal may be unstable against one.", "The hull is built from a list of measured and predicted phases of these elements, in the same method. Most of those were relaxed by a learned potential and then loosely by DFT, which in a few left the potential's cell as it was.", "In our tests the cohesive energies of 22 transition metals missed by 0.4 eV per atom on average, and a compound carries its elements' errors in proportion.", "The states at the Fermi level are averaged over about 0.1 eV.", "A label such as Rh1 counts that element's sites, in the structure's order.", "Our list of phases has no other structure of this formula, so none was compared."], "values": {"formation_energy_eV_per_atom": -0.49, "energy_above_hull_meV_per_atom": 42, "cohesive_energy_eV_per_atom": 5.93, "band_gap_eV": 0.0, "states_at_fermi_level_per_eV_per_atom": 0.56, "unenhanced_sommerfeld_coefficient_mJ_per_K2_per_mol_of_atoms": 1.31, "density_g_per_cm3": 9.48, "volume_Å3_per_atom": 13.15, "magnetic_order": "none", "dimensions_of_bonding": 3, "is_polar": false, "nearest_neighbours_Å": {"Rh–B": 2.11, "Rh–Si": 2.37}, "neighbours": {"Rh1": "1 B at 2.11 Å, 2 Si at 2.37 and 2.41 Å and 7 Rh at 2.72 to 2.88 Å", "Rh2": "2 B at 2.14 and 2.16 Å (102° apart), 2 Si at 2.38 and 2.42 Å and 6 Rh at 2.70 to 2.85 Å", "Si": "8 Rh at 2.37 to 2.42 Å [distorted cube]", "B": "6 Rh (2 at 2.11, 2 at 2.14 and 2 at 2.16 Å)"}, "shortest_distances_of_other_pairs_Å": {"Si–Si": 3.83}, "lowest_mixture_of_other_formulas": [{"formula": "Rh2B", "space_group": "P2_1/m", "share_of_atoms": 0.5, "formation_energy_eV_per_atom": -0.316, "structure_is_from": "our own calculations"}, {"formula": "Rh2Si", "space_group": "Pnma", "share_of_atoms": 0.5, "formation_energy_eV_per_atom": -0.748, "structure_is_from": "the Materials Project"}], "energy_above_that_mixture_meV_per_atom": 42}, "structure": {"cell": {"a": 6.98, "b": 10.973, "c": 5.323, "beta": 129.28}, "sites": [["Rh", "8f", 0.1795, 0.2326, 0.1988], ["Rh", "8f", 0.2441, 0.02, 0.738], ["Si", "4e", 0, 0.6279, 0.25], ["B", "4e", 0, 0.0927, 0.25]], "relaxed_in": "r²SCAN", "before_relaxation": {"source": "a calculated one from the Alexandria database", "space_group": "C2/c", "cell": {"a": 7.031, "b": 11.081, "c": 5.359, "beta": 129.17}, "sites": [["Rh", "8f", 0.1761, 0.2305, 0.1948], ["Rh", "8f", 0.2443, 0.022, 0.7371], ["Si", "4e", 0, 0.6278, 0.25], ["B", "4e", 0, 0.0909, 0.25]]}}, "notes_on_the_results": {"notes": ["The formation energy is relative to fcc Rh, diamond Si and α-rhombohedral B.", "No lower state came from starting with parallel or opposed spins."]}, "run_times": {"relaxation_and_ground_state": ["The learned potential PET-MAD, first guess at the structure, which DFT may not use (12 atoms): 22 s on 4 vCPUs (AMD EPYC).", "r²SCAN single point, 3 runs (12 atoms): from 12 s (200 k-points, light settings) to 39 s (75 k-points, spin-polarised) on 4 vCPUs (Intel Xeon), summing to 68 s.", "r²SCAN single point, 9 runs: from 8 s (12 atoms, 200 k-points, spin-polarised, light settings) to 26 s (24 atoms, 100 k-points, spin-polarised, light settings) on 16 vCPUs, summing to 1.9 min.", "r²SCAN relaxation, 2 runs (12 atoms): 10 s (245 k-points, 5 steps) and 17 s (588 k-points, 4 steps) on 16 vCPUs (AMD EPYC).", "r²SCAN single point with band energies (12 atoms, 288 k-points, bands at 384 k-points): 11 s on 16 vCPUs (AMD EPYC).", "Together these used 47 vCPU-minutes."]}}